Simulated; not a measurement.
{"material": "Sb(0001) on MgWO₄(010) (wolframite structure)", "family": "metal films on oxides and halides", "design": {"metal": "Sb(0001)", "substrate": "MgWO4(010)"}, "interface": "Sb(0001) on MgWO₄(010) (wolframite structure)", "metal_structure": "α-arsenic", "model": "A clean film on a clean face, at 0 K. It is strained to a common cell with at least six of its atoms to a layer, and never to a smaller one or a multiple of that, even where the two lattices match, so it usually meets the face at many different sites. The work of adhesion is the work to part them, or twice the metal's surface energy if that is less. The contact angle follows from it by the Young–Dupré equation.", "method": "r²SCAN+rVV10 with PAW at 450 eV, in the DFT code. The learned potential PET-MAD searched for the face's reconstruction and the film's placing, and DFT relaxed the lowest that it found, with the ceramic's lower half held and the film's outer layers rigid. There is no dipole correction. Each material's crystal and surface energy, and an insulator's band edges, were calculated once beforehand, and aren't among this design's timed runs.", "check_against_measurements": {"summary": "The work of adhesion was compared with published wetting, mostly read at second hand (Harding 1970, Ogino 1973, Li 1992, Gladkikh 2015, and others). Nearly all is of liquid drops, whose works were divided by 0.78, the median ratio of the liquids' measured tensions to the calculated surface energies. On 46 pairs, changes were 0.73 J/m² off, against 0.84 for predicting none, but changes of substrate alone were no better than predicting none, and Fe, Co and Ni on silica came out about 1 J/m² too low. So the least change is supported only for a change of metal. A single contact angle, fitted to all pairs, does better, at 0.60. Pairs that reacted in the laboratory were left out, though some are allowed here, such as Ti on MgO. The angle was not scored, and the height and the barrier are unchecked. Three pairs that were found later, on Y₂O₃ and BaTiO₃, were missed by 0.4 to 0.6 J/m², and leave those figures nearly as they are. Only 16 of the listed crystals were compared, so the rest are unchecked, as are films of Sb, Bi and compounds.", "properties": {"work of adhesion": {"bar": "missed, with an error in a change of 0.73 J/m² where at most 0.45 was allowed, and 73% of signs right where 80% were needed", "least_change_taken_as_resolved": "0.8 J/m²"}}, "failed": {"a work of adhesion's change between two substrates": "an error in a change of 0.68 J/m², against a bar of 0.45 and 0.60 for predicting no change"}}, "known_limit": "The work to part is the strained film's, while the metal's surface energy is the unstrained one. The contact angle, the cap on the work of adhesion and any interface energy therefore mix the two, and may be biased where the strain changes the film's area by over 5%, as it does in this cell. The size of that bias wasn't calculated.", "warnings": ["To fit the cell, the film is strained by over 7% in one direction, far more than a thick film would hold. The work to part is that strained film's, while the metal's surface energy, which sets the contact angle and caps the work of adhesion, is the unstrained one.", "There is no Hubbard U, and no spin unless the metal is a magnet, so electrons that pass to the oxide's cations are poorly described."], "work_of_adhesion_J_per_m2": 0.31, "work_to_part_J_per_m2": 0.31, "work_to_part_before_sides_relax_J_per_m2": 0.32, "work_to_part_by_PET_MAD_J_per_m2": 0.1, "given_back_as_sides_relax_J_per_m2": {"film": 0.01, "ceramic": 0.01}, "contact_angle_degrees": 88, "metal_surface_energy_J_per_m2": 0.3, "ceramic_surface_energy_mean_of_both_faces_J_per_m2": 0.84, "first_layer_above_highest_ceramic_atom_angstrom": 2.87, "first_layer_to_nearest_ceramic_atom": {"Sb–O": {"least_angstrom": 3.32, "mean_angstrom": 3.45, "film_atoms": 6, "film_atoms_near_the_least": 6, "near_means_within_angstrom": 0.35}, "Sb–Mg": {"least_angstrom": 3.7, "mean_angstrom": 3.86, "film_atoms": 6, "film_atoms_near_the_least": 6, "near_means_within_angstrom": 0.35}, "Sb–W": {"least_angstrom": 4.29, "mean_angstrom": 4.4, "film_atoms": 6, "film_atoms_near_the_least": 6, "near_means_within_angstrom": 0.35}}, "in_the_top_angstrom_of_a_cell_of_the_bare_face": "2 O and 1 Mg", "area_angstrom2": 91.7, "film_principal_strains": [0.0436, -0.0971], "angle_as_laid_between_film_shortest_in_plane_bond_and_face_shortest_repeat_degrees": 11.9, "k_mesh": [4, 2, 1], "electron_barrier_with_HSE06_edges_eV": 1.29, "ceramic_HSE06_gap_on_its_mesh_eV": 4.88, "barrier_range_over_the_middle_atoms_eV": 0.13, "barrier_definition": "The bulk's HSE06 conduction edge, lined up on the electrostatic potential at the slab's middle atoms, less the slab's r²SCAN+rVV10 Fermi level. The range is the span of those atoms' line-ups. That span is between single sites of a thin, relaxed slab, and isn't the mean's error. In 173 test designs the innermost atoms alone moved the mean by at most about 0.25 eV.", "bulk_HSE06_and_r2SCAN_edges_seconds_on_16_CPUs": 31, "crystals": ["MgWO₄ is indexed in P2/c, with a = 4.668 Å, b = 5.663 Å, c = 4.911 Å, β = 90.5°, as DFT relaxed it. It started from the Crystallography Open Database's entry 9013903, which PET-MAD relaxed first.", "Sb is indexed in R-3m, with a = 4.328 Å, c = 11.344 Å, as DFT relaxed it. It started from the Crystallography Open Database's entry 9009655, which PET-MAD relaxed first."], "structure_relaxed_by_PET_MAD": {"cell_angstrom": [[-4.949, 4.668, 0.0], [-9.745, -9.337, 0.0], [0.0, 0.0, 33.416]], "elements": ["O", "O", "O", "O", "O", "O", "O", "O", "Mg", "Mg", "Mg", "Mg", "W", "W", "W", "W", "O", "O", "O", "O", "O", "O", "O", "O", "O", "O", "O", "O", "O", "O", "O", "O", "W", "W", "W", "W", "Mg", "Mg", "Mg", "Mg", "O", "O", "O", "O", "O", "O", "O", "O", "O", "O", "O", "O", "O", "O", "O", "O", "Mg", "Mg", "Mg", "Mg", "W", "W", "W", "W", "O", "O", "O", "O", "O", "O", "O", "O", "O", "O", "O", "O", "O", "O", "O", "O", "W", "W", "W", "W", "Mg", "Mg", "Mg", "Mg", "O", "O", "O", "O", "O", "O", "O", "O", "Sb", "Sb", "Sb", "Sb", "Sb", "Sb", "Sb", "Sb", "Sb", "Sb", "Sb", "Sb", "Sb", "Sb", "Sb", "Sb", "Sb", "Sb", "Sb", "Sb", "Sb", "Sb", "Sb", "Sb", "Sb", "Sb", "Sb", "Sb", "Sb", "Sb", "Sb", "Sb", "Sb", "Sb", "Sb", "Sb"], "positions_angstrom": [[-6.975, -3.45, 5.506], [-11.886, -3.45, 5.506], [-2.103, 1.219, 5.506], [-7.014, 1.219, 5.506], [-5.238, -1.196, 5.5], [-10.149, -1.196, 5.5], [-10.111, -5.864, 5.5], [-5.276, 3.472, 5.5], [-8.542, -4.656, 6.029], [-13.453, -4.656, 6.029], [-3.67, 0.012, 6.029], [-8.58, 0.012, 6.029], [-6.108, -2.318, 6.571], [-11.018, -2.318, 6.571], [-10.98, -6.986, 6.571], [-6.146, 2.351, 6.571], [-9.509, -3.357, 7.076], [-9.471, -8.025, 7.076], [-4.637, 1.311, 7.076], [-4.599, -3.357, 7.076], [-7.623, -1.295, 7.076], [-7.585, -5.964, 7.076], [-12.495, -5.964, 7.076], [-2.712, -1.295, 7.076], [-5.192, -1.312, 8.261], [-10.103, -1.312, 8.261], [-10.065, -5.981, 8.261], [-5.231, 3.356, 8.261], [-7.042, -3.351, 8.265], [-11.952, -3.351, 8.265], [-2.169, 1.317, 8.265], [-7.08, 1.317, 8.265], [-8.571, -2.337, 8.715], [-8.533, -7.005, 8.715], [-3.699, 2.331, 8.715], [-3.661, -2.337, 8.715], [-6.1, -4.668, 9.537], [-11.011, -4.668, 9.537], [-1.228, -0.0, 9.537], [-6.138, 0.0, 9.537], [-7.842, -1.134, 9.818], [-7.804, -5.802, 9.818], [-12.714, -5.802, 9.818], [-2.931, -1.134, 9.818], [-9.307, -3.535, 9.818], [-9.269, -8.203, 9.818], [-4.434, 1.134, 9.818], [-4.396, -3.535, 9.818], [-6.857, -3.534, 11.196], [-11.769, -3.534, 11.195], [-1.987, 1.135, 11.202], [-6.894, 1.135, 11.203], [-5.38, -1.139, 11.197], [-10.292, -1.139, 11.196], [-10.256, -5.806, 11.203], [-5.418, 3.53, 11.204], [-8.555, -4.672, 11.473], [-13.465, -4.671, 11.475], [-3.683, -0.005, 11.477], [-8.593, -0.005, 11.473], [-6.118, -2.338, 12.292], [-11.031, -2.336, 12.292], [-10.995, -7.004, 12.299], [-6.155, 2.331, 12.3], [-9.509, -3.36, 12.766], [-9.47, -8.024, 12.769], [-4.634, 1.309, 12.774], [-4.596, -3.362, 12.766], [-7.641, -1.314, 12.766], [-7.605, -5.98, 12.766], [-12.517, -5.98, 12.775], [-2.731, -1.316, 12.774], [-5.166, -1.312, 13.947], [-10.078, -1.308, 13.948], [-10.046, -5.974, 13.962], [-5.209, 3.359, 13.966], [-7.071, -3.367, 13.949], [-11.981, -3.364, 13.945], [-2.192, 1.306, 13.962], [-7.102, 1.302, 13.964], [-8.574, -2.335, 14.452], [-8.538, -7.003, 14.452], [-3.7, 2.335, 14.464], [-3.662, -2.337, 14.455], [-6.101, -4.673, 14.969], [-11.02, -4.663, 14.982], [-1.229, -0.001, 14.997], [-6.123, -0.009, 14.98], [-7.692, -1.215, 15.527], [-7.654, -5.883, 15.527], [-12.576, -5.876, 15.546], [-2.798, -1.21, 15.538], [-9.453, -3.454, 15.533], [-9.4, -8.132, 15.532], [-4.563, 1.202, 15.538], [-4.542, -3.462, 15.528], [-12.314, -3.514, 18.456], [-13.116, 0.358, 18.476], [-15.574, -6.625, 18.444], [-16.432, -2.799, 18.434], [-18.85, -9.796, 18.472], [-19.722, -5.844, 18.44], [-15.528, -0.499, 19.971], [-11.428, -1.273, 20.074], [-18.795, -3.588, 19.999], [-14.678, -4.369, 20.021], [-22.029, -6.694, 20.05], [-17.958, -7.468, 19.963], [-13.554, -2.193, 22.624], [-9.455, -2.971, 22.624], [-16.802, -5.305, 22.624], [-12.704, -6.083, 22.624], [-20.05, -8.417, 22.624], [-15.952, -9.195, 22.624], [-11.904, -3.749, 24.134], [-12.754, 0.141, 24.134], [-15.152, -6.861, 24.134], [-16.003, -2.971, 24.134], [-18.401, -9.973, 24.134], [-19.251, -6.083, 24.134], [-15.203, -0.637, 26.405], [-11.105, -1.415, 26.405], [-18.452, -3.749, 26.405], [-14.353, -4.527, 26.405], [-21.7, -6.861, 26.405], [-17.601, -7.639, 26.405], [-13.554, -2.193, 27.916], [-9.455, -2.971, 27.916], [-16.802, -5.305, 27.916], [-12.704, -6.083, 27.916], [-20.05, -8.417, 27.916], [-15.952, -9.195, 27.916]]}, "structure_relaxed_by_DFT": {"cell_angstrom": [[-4.949, 4.668, 0.0], [-9.745, -9.337, 0.0], [0.0, 0.0, 33.416]], "elements": ["O", "O", "O", "O", "O", "O", "O", "O", "Mg", "Mg", "Mg", "Mg", "W", "W", "W", "W", "O", "O", "O", "O", "O", "O", "O", "O", "O", "O", "O", "O", "O", "O", "O", "O", "W", "W", "W", "W", "Mg", "Mg", "Mg", "Mg", "O", "O", "O", "O", "O", "O", "O", "O", "O", "O", "O", "O", "O", "O", "O", "O", "Mg", "Mg", "Mg", "Mg", "W", "W", "W", "W", "O", "O", "O", "O", "O", "O", "O", "O", "O", "O", "O", "O", "O", "O", "O", "O", "W", "W", "W", "W", "Mg", "Mg", "Mg", "Mg", "O", "O", "O", "O", "O", "O", "O", "O", "Sb", "Sb", "Sb", "Sb", "Sb", "Sb", "Sb", "Sb", "Sb", "Sb", "Sb", "Sb", "Sb", "Sb", "Sb", "Sb", "Sb", "Sb", "Sb", "Sb", "Sb", "Sb", "Sb", "Sb", "Sb", "Sb", "Sb", "Sb", "Sb", "Sb", "Sb", "Sb", "Sb", "Sb", "Sb", "Sb"], "positions_angstrom": [[-6.975, -3.45, 5.506], [-11.886, -3.45, 5.506], [-2.103, 1.219, 5.506], [-7.014, 1.219, 5.506], [-5.238, -1.196, 5.5], [-10.149, -1.196, 5.5], [-10.111, -5.864, 5.5], [-5.276, 3.472, 5.5], [-8.542, -4.656, 6.029], [-13.453, -4.656, 6.029], [-3.67, 0.012, 6.029], [-8.58, 0.012, 6.029], [-6.108, -2.318, 6.571], [-11.018, -2.318, 6.571], [-10.98, -6.986, 6.571], [-6.146, 2.351, 6.571], [-9.509, -3.357, 7.076], [-9.471, -8.025, 7.076], [-4.637, 1.311, 7.076], [-4.599, -3.357, 7.076], [-7.623, -1.295, 7.076], [-7.585, -5.964, 7.076], [-12.495, -5.964, 7.076], [-2.712, -1.295, 7.076], [-5.192, -1.312, 8.261], [-10.103, -1.312, 8.261], [-10.065, -5.981, 8.261], [-5.231, 3.356, 8.261], [-7.042, -3.351, 8.265], [-11.952, -3.351, 8.265], [-2.169, 1.317, 8.265], [-7.08, 1.317, 8.265], [-8.571, -2.337, 8.715], [-8.533, -7.005, 8.715], [-3.699, 2.331, 8.715], [-3.661, -2.337, 8.715], [-6.1, -4.668, 9.537], [-11.011, -4.668, 9.537], [-1.228, 0.0, 9.537], [-6.138, 0.0, 9.537], [-7.842, -1.134, 9.818], [-7.804, -5.802, 9.818], [-12.714, -5.802, 9.818], [-2.931, -1.134, 9.818], [-9.307, -3.535, 9.818], [-9.269, -8.203, 9.818], [-4.434, 1.134, 9.818], [-4.396, -3.535, 9.818], [-6.853, -3.532, 11.192], [-11.766, -3.531, 11.188], [-1.983, 1.137, 11.198], [-6.892, 1.136, 11.202], [-5.382, -1.138, 11.189], [-10.295, -1.137, 11.189], [-10.258, -5.804, 11.198], [-5.422, 3.531, 11.198], [-8.555, -4.667, 11.491], [-13.465, -4.667, 11.494], [-3.683, -0.001, 11.495], [-8.594, -0.002, 11.492], [-6.116, -2.334, 12.298], [-11.032, -2.334, 12.296], [-10.994, -7.002, 12.304], [-6.156, 2.335, 12.306], [-9.5, -3.351, 12.748], [-9.46, -8.016, 12.753], [-4.624, 1.318, 12.756], [-4.587, -3.354, 12.752], [-7.649, -1.318, 12.748], [-7.613, -5.983, 12.749], [-12.525, -5.984, 12.755], [-2.74, -1.319, 12.756], [-5.178, -1.303, 13.936], [-10.085, -1.297, 13.936], [-10.053, -5.966, 13.956], [-5.223, 3.366, 13.956], [-7.065, -3.371, 13.942], [-11.973, -3.367, 13.933], [-2.182, 1.306, 13.952], [-7.095, 1.3, 13.962], [-8.575, -2.335, 14.435], [-8.538, -7.002, 14.439], [-3.701, 2.336, 14.445], [-3.664, -2.335, 14.443], [-6.099, -4.67, 15.012], [-11.025, -4.658, 15.025], [-1.231, 0.003, 15.042], [-6.122, -0.01, 15.03], [-7.709, -1.21, 15.508], [-7.662, -5.884, 15.511], [-12.595, -5.867, 15.521], [-2.823, -1.196, 15.519], [-9.449, -3.452, 15.512], [-9.384, -8.137, 15.515], [-4.548, 1.2, 15.518], [-4.538, -3.453, 15.518], [-12.3, -3.559, 18.398], [-13.101, 0.31, 18.454], [-15.564, -6.68, 18.357], [-16.422, -2.849, 18.36], [-18.865, -9.871, 18.433], [-19.738, -5.901, 18.357], [-15.532, -0.56, 19.91], [-11.438, -1.341, 20.043], [-18.802, -3.651, 19.903], [-14.675, -4.426, 19.934], [-22.028, -6.739, 20.005], [-17.968, -7.522, 19.862], [-13.549, -2.169, 22.53], [-9.45, -2.947, 22.53], [-16.797, -5.281, 22.53], [-12.698, -6.059, 22.53], [-20.045, -8.393, 22.53], [-15.947, -9.172, 22.53], [-11.899, -3.725, 24.041], [-12.749, 0.165, 24.041], [-15.147, -6.837, 24.041], [-15.998, -2.947, 24.041], [-18.396, -9.95, 24.041], [-19.246, -6.059, 24.041], [-15.198, -0.613, 26.312], [-11.1, -1.391, 26.312], [-18.447, -3.725, 26.312], [-14.348, -4.503, 26.312], [-21.695, -6.837, 26.312], [-17.596, -7.615, 26.312], [-13.549, -2.169, 27.822], [-9.45, -2.947, 27.822], [-16.797, -5.281, 27.822], [-12.698, -6.059, 27.822], [-20.045, -8.393, 27.822], [-15.947, -9.172, 27.822]]}, "run_times": ["search of a film's placings with PET-MAD (132 atoms): 91 s on 16 vCPUs (Intel Xeon).", "r²SCAN+rVV10 relaxation of a slab, 5 runs (36 to 132 atoms): 25 to 255 s each on 16 vCPUs (AMD EPYC).", "r²SCAN+rVV10 levels of a slab (132 atoms): 105 s on 16 vCPUs (AMD EPYC)."]}